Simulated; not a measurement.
{"subject": "a clean grain boundary", "material": "Ta (bcc)", "boundary": "Σ57 (871)[-111] symmetric tilt boundary", "method": "Plane-wave PAW DFT in our DFT code, at 0 K, without vibrations or spin–orbit coupling. The cell is a periodic bicrystal of 114 atoms, with two equivalent boundaries about 18 Å apart. r²SCAN relaxed its atoms (to 0.01 eV/Å, from a shaken start in place of the program's test for saddles) and its third vector, with the other two held at r²SCAN's bulk lattice. The boundary's energy is the bicrystal's excess over the perfect crystal, on the same k-points in the plane. The work of separation is the energy to part one boundary into two faces in the same repeat, so it has no plastic work and no larger reconstruction. The faces are as the cut leaves them, and may keep part of the boundary. r²SCAN relaxed the faces on a coarser mesh, and their energy is on the bicrystal's. The values in PBEsol and RPBE are single points on r²SCAN's structures, scaled evenly to each method's own bulk volume. The bicrystal's mesh has 64 k-points, a Gaussian smearing of 0.15 eV is extrapolated to none, and the smooth cutoff's middle is 450 eV in r²SCAN, 450 eV in PBEsol and 450 eV in RPBE. The search for lower electronic states was on for these energies.", "search": "Potentials only proposed the structures. 8,247 trials, many with annealing, varied the grains' slide and the boundary's number of atoms, in repeats of up to 2 coincidence cells. Most ran on the learned potential NEP89, and the learned potential PET-MAD ranked the best. The first two searches, which were independent, ended on the same energy. r²SCAN relaxed 4 candidates, and this is the lowest that ended soundly, or the simplest within 0.003 J/m² plus 0.7% of it. The cut is the weakest that the potential found among 87 flat and wavy ones.", "lab_check": "This sort missed its lab check, of clean boundaries in metals. The median of three of our higher-energy boundaries stood for a polycrystal. The energies were measured hot, and ours are at 0 K. Works of separation are unchecked.", "our_tests": "These are of samples from all our crystals. Of 62 boundaries searched again, about three times as long and from other seeds, 4 fell by 3 to 5% in energy and no other by over 1%. In 30, grains 1.7 times as thick changed the energy by 1.3% on average (at most 6.5%), and the excess volume by 0.03 Å (10% of its mean). Relaxing 13 again, with no symmetry and the program's own tolerances and test for saddles, left 12 within 0.5%, while one grain of the other transformed. On six, VASP's r²SCAN was within 3% of our DFT code's in the work of separation, and in the energy within 4%, or 0.003 J/m² for a twin of 0.02.", "doubts": ["Some of these results are doubtful; see the notes after them."], "geometry": {"relation": "The upper grain is the lower one turned by 180° about the boundary's normal.", "disorientation_deg": 13.2, "lower_grain's_directions": {"x": "[-111]", "y": "[2-35]"}, "r²SCAN_lattice_constants_A": [3.305, 3.305, 3.305], "in_series": ["symmetric tilt about [-111], at 13.2° (the tilt angle, which is 0° on (110))"]}, "boundary_energy_J_m2": {"r²SCAN": 0.926, "PBEsol": 0.945, "RPBE": 0.873}, "work_of_separation_J_m2": {"r²SCAN": 4.46, "PBEsol": 4.52, "RPBE": 3.82}, "agreement": "The methods agree on the sign of the boundary's energy, and span 8% of r²SCAN's value. The methods agree on the sign of the work of separation, and span 16% of r²SCAN's value.", "r²SCAN_plain_faces": {"about": "r²SCAN relaxed the perfect crystal's slab, 14 Å thick or more and in its smallest repeat, at the flat cut on this plane that the potential found weakest. Where the grains' planes differ, it's the mean of their two slabs. The work to those faces is the work of that cleaving less the boundary's energy.", "work_of_cleaving_the_perfect_crystal_J_m2": 5.38, "work_of_separation_to_those_faces_J_m2": 4.45}, "r²SCAN_form": {"about": "A bond joins atoms within 3.99 Å. An atom is disturbed if its nearest shells, of twelve or more atoms, lie, as a root mean square, over a tenth of the shortest bond from their places in either grain. A hole's radius is the distance from its middle to the nearest nucleus. Counts are for one boundary.", "excess_volume_A3_per_A2": 0.05, "repeat_in_coincidence_cells": 1, "repeat's_area_A2": 58.3, "the_boundary's_plane_is": "no mirror or glide plane", "disturbed_atoms_per_nm2": 22.3, "net_bonds_missing_per_nm2": 0.0, "bonds_cut_in_separation_per_nm2": 54.9, "shortest_distances_A": {"bicrystal": {"Ta–Ta": 2.61}, "bulk": {"Ta–Ta": 2.86}}, "roomiest_hole's_radius_A": {"bicrystal": 2.04, "bulk": 1.85}}, "r²SCAN_sites": {"about": "The 12 most disturbed of the boundary's unlike sites, and then the bulk's.", "columns": ["element", "height_over_the_boundary_A", "in_each_repeat", "bonds", "shortest_bond_A", "mean_bond_A", "voronoi_volume_A3", "bader_charge_e"], "rows": [["Ta", 1.28, 1, 13, 2.62, 3.01, 17.3, -0.14], ["Ta", 0.07, 1, 13, 2.61, 3.0, 17.3, -0.14], ["Ta", -1.97, 1, 13, 2.63, 2.99, 17.3, -0.12], ["Ta", 0.16, 1, 15, 2.84, 3.19, 19.7, 0.08], ["Ta", -0.83, 1, 13, 2.62, 3.0, 17.5, -0.12], ["Ta", 1.5, 1, 15, 2.84, 3.19, 19.6, 0.08], ["Ta", -1.06, 1, 15, 2.83, 3.17, 19.3, 0.07], ["Ta", -2.44, 1, 15, 2.85, 3.18, 19.5, 0.07], ["Ta", 3.32, 1, 14, 2.64, 3.07, 17.7, -0.05], ["Ta", 2.28, 1, 14, 2.61, 3.08, 17.8, -0.06], ["Ta", 1.42, 1, 14, 2.78, 3.03, 17.6, -0.01], ["Ta", 1.41, 1, 14, 2.79, 3.07, 18.2, 0.0], ["Ta", "bulk", null, 14, 2.86, 3.05, 18.0, 0.0]]}, "r²SCAN_other_forms": [{"repeat_in_coincidence_cells": 1, "boundary_energy_J_m2": 0.974, "excess_volume_A3_per_A2": 0.05}], "r²SCAN_structure": {"about": "The relaxed bicrystal, in Cartesian Å. One boundary lies at z = 17.69, and the other at about 0.", "cell": [[2.862, 0.0, 0.0], [0.0, 20.372, 0.0], [0.0, 0.0, 35.378]], "atoms": ["Ta 0.14 0.95 0.07", "Ta 1.95 3.67 0.08", "Ta 0.99 6.33 0.14", "Ta 0.01 8.99 0.16", "Ta 1.47 11.22 1.28", "Ta 2.48 16.56 1.41", "Ta 0.55 13.93 1.42", "Ta 1.61 19.26 1.50", "Ta 1.00 2.02 2.28", "Ta 2.84 4.76 2.45", "Ta 1.83 7.37 2.63", "Ta 0.60 9.79 3.32", "Ta 2.52 12.48 3.66", "Ta 1.57 15.17 3.74", "Ta 0.65 17.85 3.81", "Ta 2.66 0.17 4.09", "Ta 1.85 3.01 4.62", "Ta 0.86 5.69 4.92", "Ta 2.61 8.26 5.38", "Ta 1.61 10.91 5.82", "Ta 0.66 13.60 6.02", "Ta 2.59 16.31 6.11", "Ta 1.68 18.99 6.27", "Ta 0.77 1.28 6.63", "Ta 2.72 4.01 7.06", "Ta 1.71 6.68 7.49", "Ta 0.70 9.33 7.93", "Ta 2.61 11.99 8.25", "Ta 1.66 14.68 8.40", "Ta 0.73 17.38 8.51", "Ta 2.66 20.06 8.75", "Ta 1.71 2.37 9.13", "Ta 0.73 5.07 9.59", "Ta 2.62 7.75 10.05", "Ta 1.67 10.40 10.46", "Ta 0.74 13.05 10.69", "Ta 2.66 15.73 10.79", "Ta 1.72 18.44 10.91", "Ta 0.78 0.77 11.21", "Ta 2.63 3.45 11.66", "Ta 1.58 6.10 12.12", "Ta 0.70 8.82 12.61", "Ta 2.66 11.47 12.99", "Ta 1.75 14.14 13.10", "Ta 0.82 16.84 13.14", "Ta 2.72 19.54 13.29", "Ta 1.74 1.86 13.72", "Ta 0.58 4.36 14.28", "Ta 2.43 7.03 14.54", "Ta 1.68 9.96 15.25", "Ta 0.85 12.68 15.43", "Ta 1.81 18.00 15.46", "Ta 2.77 15.34 15.47", "Ta 0.93 0.32 15.72", "Ta 2.45 2.63 16.63", "Ta 1.43 5.27 16.75", "Ta 0.35 7.99 16.86", "Ta 2.73 19.43 17.76", "Ta 0.91 16.71 17.77", "Ta 1.88 14.05 17.82", "Ta 2.85 11.38 17.85", "Ta 1.39 9.15 18.97", "Ta 0.39 3.81 19.10", "Ta 2.31 6.44 19.11", "Ta 1.25 1.11 19.19", "Ta 1.86 18.35 19.97", "Ta 0.02 15.62 20.14", "Ta 1.04 13.01 20.32", "Ta 2.26 10.58 21.01", "Ta 0.34 7.90 21.35", "Ta 1.30 5.20 21.43", "Ta 2.21 2.52 21.50", "Ta 0.21 20.21 21.78", "Ta 1.01 17.36 22.31", "Ta 2.01 14.68 22.61", "Ta 0.25 12.12 23.07", "Ta 1.25 9.46 23.50", "Ta 2.20 6.77 23.71", "Ta 0.27 4.06 23.80", "Ta 1.19 1.38 23.96", "Ta 2.09 19.09 24.32", "Ta 0.14 16.36 24.75", "Ta 1.15 13.70 25.18", "Ta 2.16 11.05 25.62", "Ta 0.26 8.38 25.94", "Ta 1.20 5.69 26.09", "Ta 2.13 3.00 26.20", "Ta 0.20 0.31 26.44", "Ta 1.15 18.00 26.82", "Ta 2.13 15.30 27.28", "Ta 0.24 12.62 27.74", "Ta 1.19 9.98 28.15", "Ta 2.12 7.32 28.38", "Ta 0.20 4.64 28.48", "Ta 1.14 1.93 28.60", "Ta 2.09 19.60 28.90", "Ta 0.23 16.93 29.35", "Ta 1.28 14.27 29.81", "Ta 2.17 11.55 30.30", "Ta 0.20 8.90 30.67", "Ta 1.11 6.24 30.79", "Ta 2.04 3.53 30.83", "Ta 0.14 0.83 30.98", "Ta 1.12 18.52 31.41", "Ta 2.29 16.01 31.96", "Ta 0.44 13.35 32.23", "Ta 1.18 10.41 32.94", "Ta 2.01 7.69 33.11", "Ta 1.05 2.37 33.15", "Ta 0.09 5.03 33.16", "Ta 1.93 20.06 33.40", "Ta 0.41 17.74 34.32", "Ta 1.43 15.10 34.43", "Ta 2.51 12.38 34.55"]}, "notes_on_the_results": {"doubts": ["The grains are distorted even in their middles (an atom's neighbours lie up to 0.13 Å from their places), so the two boundaries interact. ", "Its other forms may differ from it only in their grains' thickness.", "In r²SCAN the cleaved cell is spin-polarised."]}, "run_times": ["search for the boundary's low forms, on the learned potential NEP89 (in LAMMPS) and the learned potential PET-MAD, 4 runs: 1,228 to 1,580 s each on 16 vCPUs (AMD EPYC, Intel Xeon).", "r²SCAN relaxation of the bulk, in our DFT code (1 atoms): 16 s on 16 vCPUs (AMD EPYC).", "r²SCAN relaxation of one form of the boundary, with single points of it and of the perfect crystal, in our DFT code, 4 runs (106 to 114 atoms): 620 to 2,112 s each on 16 vCPUs (AMD EPYC, Intel Xeon).", "r²SCAN single points of the bicrystal and the perfect crystal, in our DFT code, 2 runs (108 to 114 atoms): 89 to 97 s each on one H100.", "search for the weakest cut, on the learned potential PET-MAD (114 atoms): 50 s on 16 vCPUs (Intel Xeon).", "r²SCAN relaxation and single point of the cleaved cell, in our DFT code, 2 runs (46 to 114 atoms): 50 to 205 s each on one H100.", "PBEsol relaxation of the bulk, in our DFT code (1 atoms): 15 s on 16 vCPUs (AMD EPYC).", "PBEsol single points of the bicrystal and the perfect crystal, in our DFT code (114 atoms): 51 s on one H100.", "PBEsol single point of the cleaved cell, in our DFT code (114 atoms): 51 s on one H100.", "RPBE relaxation of the bulk, in our DFT code (1 atoms): 19 s on 16 vCPUs (AMD EPYC).", "RPBE single points of the bicrystal and the perfect crystal, in our DFT code (114 atoms): 72 s on one H100.", "RPBE single point of the cleaved cell, in our DFT code (114 atoms): 55 s on one H100.", "search for the perfect crystal's weakest flat cut, on the learned potential PET-MAD (46 atoms): 45 s on 8 vCPUs (AMD EPYC)."]}